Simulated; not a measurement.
{"formula": "Ba2PtCu3Sb4", "space_group": "P-4m2", "property": "relaxed structure and formation energy", "method": {"name": "r²SCAN", "program": "dft", "known_error": "On compounds other than oxides and halides in our tests, it missed measured formation enthalpies by 0.06 eV per atom and volumes by 1.6% on average. Its competing phases and elements may have used any of our builds. Put on one zero, their energies agreed within 0.13 meV per atom in nine of ten, but about one magnetic run in fifty ended in another state."}, "notes": ["A learned potential took the relaxation's first steps, and DFT finished it. No distortion of lower symmetry was looked for, except any that an order of spins or orbitals brings, so the crystal may be unstable against one.", "The values with spin–orbit coupling rest on a further run, with no atom moved. All the others leave it out.", "The hull is built from a list of measured and predicted phases of these elements, in the same method. Most of those were relaxed by a learned potential and then loosely by DFT, which in a few left the potential's cell as it was.", "In our tests the cohesive energies of 22 transition metals missed by 0.4 eV per atom on average, and a compound carries its elements' errors in proportion.", "The states at the Fermi level are averaged over about 0.1 eV.", "A label such as Cu1 counts that element's sites, in the structure's order.", "The formation energy is relative to bcc Ba, fcc Pt, fcc Cu and rhombohedral Sb.", "Our list of phases has no other structure of this formula, so none was compared."], "structure": {"cell": {"a": 4.74, "c": 10.61}, "sites": [["Ba", "2g", 0, 0.5, 0.2422], ["Pt", "1a", 0, 0, 0], ["Cu", "1b", 0.5, 0.5, 0], ["Cu", "2g", 0, 0.5, 0.624], ["Sb", "1c", 0.5, 0.5, 0.5], ["Sb", "1d", 0, 0, 0.5], ["Sb", "2g", 0, 0.5, 0.8759]], "relaxed_in": "r²SCAN", "before_relaxation": {"source": "a calculated one from the Alexandria database", "space_group": "P-4m2", "cell": {"a": 4.752, "c": 10.756}, "sites": [["Ba", "2g", 0, 0.5, 0.2431], ["Pt", "1a", 0, 0, 0], ["Cu", "1b", 0.5, 0.5, 0], ["Cu", "2g", 0, 0.5, 0.626], ["Sb", "1c", 0.5, 0.5, 0.5], ["Sb", "1d", 0, 0, 0.5], ["Sb", "2g", 0, 0.5, 0.8751]]}}, "values": {"formation_energy_eV_per_atom": -0.601, "energy_above_hull_meV_per_atom": 63, "cohesive_energy_eV_per_atom": 3.76, "band_gap_eV": 0.0, "states_at_fermi_level_per_eV_per_atom": 0.4, "unenhanced_sommerfeld_coefficient_mJ_per_K2_per_mol_of_atoms": 0.94, "density_g_per_cm3": 7.99, "volume_Å3_per_atom": 23.84, "magnetic_order": "none", "formation_energy_with_spin_orbit_eV_per_atom": -0.593, "band_gap_with_spin_orbit_eV": 0.0, "states_at_fermi_level_with_spin_orbit_per_eV_per_atom": 0.37, "dimensions_of_bonding": 3, "is_polar": false, "nearest_neighbours_Å": {"Cu–Sb": 2.67, "Pt–Sb": 2.71, "Ba–Pt": 3.5}, "neighbours": {"Ba": "2 Pt at 3.50 Å, 6 Cu (2 at 3.50 and 4 at 3.64 Å) and 8 Sb (4 at 3.58 and 4 at 3.62 Å) [1 more Sb at 3.89 Å]", "Pt": "4 Sb at 2.71 Å, 4 Cu at 3.35 Å and 4 Ba at 3.50 Å", "Cu1": "4 Sb at 2.71 Å, 4 Pt at 3.35 Å and 4 Ba at 3.50 Å", "Cu2": "5 Sb (1 at 2.67 and 4 at 2.71 Å) and 4 Ba at 3.64 Å", "Sb1 and Sb2": "4 Cu at 2.71 Å, 4 Sb at 3.35 Å and 4 Ba at 3.62 Å", "Sb3": "3 Cu (1 at 2.67 and 2 at 2.71 Å), 2 Pt at 2.71 Å and 4 Ba at 3.58 Å [1 more Ba at 3.89 Å]"}, "lowest_mixture_of_other_formulas": [{"formula": "BaCuSb", "space_group": "P6_3/mmc", "share_of_atoms": 0.6, "formation_energy_eV_per_atom": -0.841, "structure_is_from": "the Materials Project"}, {"formula": "PtSb2", "space_group": "Pa-3", "share_of_atoms": 0.3, "formation_energy_eV_per_atom": -0.53, "structure_is_from": "the Materials Project"}, {"formula": "Cu", "share_of_atoms": 0.1}], "energy_above_that_mixture_meV_per_atom": 63}, "notes_on_the_results": {"notes": ["No lower state came from starting with parallel or opposed spins."]}, "run_times": {"relaxation_and_ground_state": ["The learned potential PET-MAD, first guess at the structure, which DFT may not use (10 atoms): 17 s on 4 vCPUs (AMD EPYC).", "r²SCAN single point, 8 runs: from 14 s (10 atoms, 128 k-points, light settings) to 52 s (20 atoms, 64 k-points, spin-polarised, light settings) on 4 vCPUs (AMD EPYC), summing to 3.9 min.", "r²SCAN single point (20 atoms, 64 k-points, spin-polarised, light settings): 22 s on 16 vCPUs (AMD EPYC).", "r²SCAN relaxation (10 atoms, 192 k-points, 5 steps): 10 s on 16 vCPUs (AMD EPYC).", "r²SCAN single point with band energies (10 atoms, 196 k-points, bands at 121 k-points): 20 s on 16 vCPUs (AMD EPYC).", "r²SCAN single point with density of states (10 atoms, 72 k-points, 576-point k-mesh for the density of states): 37 s on 4 vCPUs (AMD EPYC).", "r²SCAN+SOC single point with density of states (10 atoms, 72 k-points, 576-point k-mesh for the density of states): 34 s on 16 vCPUs (AMD EPYC).", "Together these used 42 vCPU-minutes."]}}